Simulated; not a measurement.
{"formula": "Sr2Au2SbAs", "space_group": "P-6m2", "property": "band gap", "method": {"name": "HSE06, without phonons or spin–orbit coupling, but for the values that name the coupling", "program": "dft", "known_error": "In our tests HSE06 closed several narrow gaps, of up to 0.3 eV, and an optical one of 0.75 eV. A zero can also be false where the real crystal has a lower symmetry."}, "structure": {"cell": {"a": 4.594, "c": 8.553}, "sites": [["Sr", "2g", 0, 0, 0.2403], ["Au", "1c", "1/3", "2/3", 0], ["Au", "1f", "2/3", "1/3", 0.5], ["Sb", "1d", "1/3", "2/3", 0.5], ["As", "1e", "2/3", "1/3", 0]], "relaxed_in": "r²SCAN+rVV10", "starting_structure": "a calculated one from the Open Quantum Materials Database"}, "values": {"band_gap_eV": 0.0, "band_gap_with_spin_orbit_eV": 0.0}, "ground_state": {"method": "r²SCAN+rVV10", "program": "dft", "energy_above_hull_meV_per_atom": 18, "band_gap_eV": 0.0, "band_gap_with_spin_orbit_eV": 0.0, "magnetic_order": "none"}, "notes_on_the_results": {"notes": ["The valence and conduction bands overlap, by at least 0.38 eV.", "When HSE06 is made self-consistent with spin–orbit coupling, any gap is still under 0.05 eV."]}, "run_times": {"this_property": ["HSE06 single point with band energies (6 atoms, 144 k-points, bands at 6 k-points): 34 s on 16 vCPUs (AMD EPYC).", "HSE06+SOC single point with band energies (6 atoms, 144 k-points, bands at 1 k-point): 2.5 min on 16 vCPUs (AMD EPYC).", "Together these used 49 vCPU-minutes."]}}